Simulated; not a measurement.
{"formula": "TaRhGe", "space_group": "Pnma", "property": "vacancy", "of": {"defect": "Ta vacancy", "charge": 0}, "method": {"name": "r²SCAN supercell, relaxed in a fixed cell", "program": "dft", "known_error": "In 25 pure metals the vacancy's energy was 0.3 eV from the measured one on average and up to 1.1 eV off; no alloy or metallic compound was checked, and of magnetic compounds only two oxides, whose O vacancies were 0.3 and 0.9 eV too high."}, "notes": ["It is in a supercell of 48 atoms that repeats every 9.8 Å.", "In the compound the chemical potential of Ta is at most its element's, and wherever it is lower, the vacancy costs less by as much.", "The values leave out spin–orbit coupling.", "The remaining notes are on the crystal's structure and ground state.", "A real form can lie above another if it is made at high pressure or temperature. DFT can also misrank two forms, as r²SCAN puts rutile above anatase, and hcp Co above bcc."], "structure": {"cell": {"a": 6.432, "b": 3.827, "c": 7.426}, "sites": [["Ta", "4c", 0.0279, 0.25, 0.1777], ["Rh", "4c", 0.1436, 0.25, 0.5632], ["Ge", "4c", 0.26, 0.25, 0.8759]], "relaxed_in": "r²SCAN", "starting_structure": "a calculated one from the Materials Project"}, "values": {"formation_energy_with_its_atom_put_in_its_element_eV": 2.45, "the_same_with_no_atom_moved_eV": 2.94, "element_as": "bcc Ta (space group Im-3m)", "change_of_net_moment_muB": 0.0}, "ground_state": {"method": "r²SCAN", "program": "dft", "energy_above_hull_meV_per_atom": 27, "magnetic_order": "none"}, "notes_on_the_results": {"notes": ["Relaxing moves the nearest atoms: 5 Ge by 0.12 to 0.24 Å inwards; 6 Rh by between 0.04 Å inwards and 0.08 Å outwards.", "A learned potential (PET-OMat) gave DFT its first guess, and found no other low minimum by pushing the atoms around this vacancy.", "The remaining notes are on the crystal's structure and ground state.", "The crystal lies 27 meV per atom above another structure of this formula, one built by analogy with a form of TaRhSn, in space group F-43m."]}, "run_times": {"this_property": ["The learned potential PET-OMat, relaxations of a supercell with a vacancy (47 atoms, 1 defect position): 40 s on 16 vCPUs (AMD EPYC).", "r²SCAN relaxation in a fixed cell, 2 runs (3×3×3 k-mesh): 55 s (48 atoms, 5 steps) and 78 s (47 atoms, 6 steps) on 16 vCPUs (Intel Xeon).", "r²SCAN single point, 5 runs: from 11 s (12 atoms, 864 k-points) to 3.8 min (47 atoms, 6×6×6 k-mesh) on 16 vCPUs, summing to 9.2 min.", "r²SCAN single point (12 atoms, 108 k-points): 12 s on 4 vCPUs (Intel Xeon).", "Together these used 3.2 vCPU-hours.", "Its runs, timed or not, include those on the perfect crystal, but not any shared ones behind its element's energy."]}}